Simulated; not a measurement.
{"title": "Selective deposition: Hf(NMe₂)₄ [tetrakis(dimethylamido)hafnium] on a layer of the inhibitor MeSO₃H [methanesulfonic acid] on amorphous SiO₂ with 4.1 OH per nm²", "layer": {"each_molecule_binds_by": "MeSO₃H + OH* → CH₃SO₃* + H₂O", "molecules_in_the_full_cell": 5, "molecules_per_nm2": 3.4, "note": "The layer is taken as given here, whether or not it would form and last at a process's temperature."}, "notation": "A star marks what is bound to the surface, and an inhibitor's group is written as its formula in square brackets.", "series": [{"series": "Selective deposition: Hf(NMe₂)₄ [tetrakis(dimethylamido)hafnium] on a layer of MeSO₃H [methanesulfonic acid] on each surface", "what_changes": "the surface"}, {"series": "Selective deposition: each precursor on a layer of MeSO₃H [methanesulfonic acid] on amorphous SiO₂ with 4.1 OH per nm²", "what_changes": "the precursor"}, {"series": "Selective deposition: Hf(NMe₂)₄ [tetrakis(dimethylamido)hafnium] on a layer of each inhibitor on amorphous SiO₂ with 4.1 OH per nm²", "what_changes": "the inhibitor"}], "method": {"slab": "The slab was cut from a glass that the learned potential PET-MAD-S 1.6 quenched from the melt, and that r²SCAN+rVV10 relaxed to zero stress. Its lower part is held, and the cut bonds there are capped with H or OH. That potential chose which silanols to condense, and annealed the top, and r²SCAN+rVV10 then chose among several forms. Learned potentials proposed the layer's packing. For this record DFT relaxed all but the 34 held atoms of the slab's 131 (Si₂₉C₅H₂₂S₅O₇₀), in a periodic cell of 12.05 by 12.04 Å at 91° (1.45 nm²) that is 32.5 Å high. Those atoms and that height are the full layer's.", "dft": "Plane-wave PAW DFT, with a cutoff of 540 eV (around which the plane waves fade out), the Γ point alone, Gaussian smearing of 0.01 eV and a dipole correction. Each gas is one molecule in a box, at the same cutoff. Structures were converged on r²SCAN+rVV10's own forces, to 0.05 eV/Å, or at worst 0.1, unless a doubt says otherwise, by our optimiser, in which a learned potential only chooses the next point. Each energy is then a single point with a search for lower electronic states, magnetic ones included. The values in HSE06-D3(BJ), optB88-vdW, rev-vdW-DF2 and ωB97M-V are such single points on r²SCAN+rVV10's structures, and not those methods' own minima or saddles.", "search": "The structures were proposed by the potential PET-MAD (PET-MAD-S 1.6, learned from r²SCAN without spin), with D3(BJ) added. For binding, the whole precursor was dropped on the layer from up to 32 starts, and the lowest were briefly annealed with the layer. A reaction's own start counts as bound too, unless the potential's way in to it has a hump that would hinder it. A lower start behind such a hump is noted, or listed as a reaction if it binds by over 1.8 eV. Each search's energies count from the lowest, in DFT, of a few forms of the layer alone, among them any lower one that it had itself made. These reactions were searched, unless a note says otherwise: up to three sorts with the face itself, at the roomiest places that the layer leaves, and the likeliest of a few sorts of attack on the inhibitor. For each, the precursor was lowered into the layer from up to 32 starts, held with its bonds half made, and annealed. The lowest structures were climbed to saddles, or scanned along those bonds. Where the top was low, the precursor was also drawn back out by stages, to look for a higher point on its way in. DFT then converged the best path's top and its products, but didn't follow the path between them. A saddle has a negative curvature in DFT along the reacting bonds, and may have soft unstable motions besides. Where none was reached, the top is a structure that springs held, without the springs' energy, which can lie above or below the true saddle. Where the way in has a top too, the values are for the one whose free energy at 500 K is estimated to be higher, and each rate takes whichever is higher by its own method and temperature. A second learned potential also annealed some of the best structures, and its structure is used where DFT found that clearly lower. Where that had lowered a saddle much, its products were also relaxed from there, and are given if they're clearly lower. A lower pose or path, or another reaction altogether, may exist.", "warnings": "The optimiser's points go through the program's interface for dynamics, which can warn of a trajectory's energy whenever the search jumps to an unrelated structure. A real change of electronic state at a given structure shows against its single point, and is then listed as a doubt.", "states": "All of these are r²SCAN+rVV10's, unless a key names another method. An atom's number is its place in the cell, and a bonded neighbour is any atom within about 1.3 times the sum of the covalent radii, which at a saddle can be a mere contact. Energies count from the surface before the step, with any arriving gas far away. A slab's gap and edges are those of the whole thin slab at its k-points, surface states and underside included, so they aren't the material's own. The dipole is the whole cell's, and is positive where its positive end is on top. The room above a site is the mean distance to the inhibitors' nearest heavy atom from points 1.5, 3 and 4.5 Å above it, each counted up to 6 Å. Positions are those of the precursor and the atoms that hold it, with the vacuum along +z.", "rates": "Rates are by transition-state theory, from each named method's energies on r²SCAN+rVV10's structures, with a value for each temperature. The spread is the range of the methods' logarithms. rev-vdW-DF2 and optB88-vdW are close kin, so their agreement shows little. Gases are ideal, with their translation, rigid rotation, symmetry number and spin. Calculated vibrations are r²SCAN+rVV10's harmonic ones, of the whole molecule and of the surface's light atoms that it engages. A small imaginary one counts as real, and any under 50 cm⁻¹ is raised to that. Estimated vibrations come from a rule of ours, which turns a gas's rigid motions into soft vibrations and is fitted to calculated ones, so their prefactors are only typical ones. On 919 calculated states, most of them outside that fit, it misses the free energy's thermal part by 12% on average (about 13-fold in a rate at 280 °C), and by far more with bulky ligands, so it's shifted to match a like calculated state where there is one. For a bulky precursor that is bonded or reacting on an insulator's layer, that shift instead comes from fits of ours to how tightly its structure is held, made on about 4,000 calculated states. With each face left out in turn, they miss those states' thermal part by 5% on average (about threefold in a rate at 250 °C). They're less sure in the most crowded states, and at a top that is no saddle. Every site is taken to cover 0.2 nm², to match the calculated one, to ignore its neighbours and to trap each molecule that strikes it while it's empty. Desorption follows from that by detailed balance. “At once” marks a constant over kT/h, about 10¹³ s⁻¹, where this theory fails and no spread is given. A reaction's rate is how fast an unreacted site is converted for good, if that were its only reaction. A product can fall back until its by-product leaves, or until a further step uses it up, which is assumed to take a second. Only the time that a site spends unreacted is counted, so a rate can exceed that step's. The rate includes the wait for a molecule, so it can't exceed the collisions, and methods that all reach that limit may still differ on the barrier. Tunnelling, other conformers and a weakly bound molecule's free gliding are left out, so the spread isn't the whole error. These are single steps on an ideal face, and not rates of growth."}, "known_errors": ["This method's transition states missed our check against measurements: r²SCAN+rVV10 put 18 of 19, mostly of small molecules on silicon and metals, lower against the gas than experiments do, and was off by 0.38 eV on average (76% of their mean size, or 3.7 decades in a rate at 250 °C), and rev-vdW-DF2 by 0.30 eV (59%). A second check judged r²SCAN+rVV10's mean errors by pass marks that we fixed beforehand. Its measurements are mostly of small molecules, and its desorptions mostly of weakly bound ones, near 200 K. The 55 free-energy barriers to desorption from metals were 22% off, mostly too high, which passes, but is no better than guessing one value for all (rev-vdW-DF2 was 30% off, mostly too low, and misses). Without Au and Ag r²SCAN+rVV10's error is 32%, which would miss. The 31 on bare oxides and graphite were 18% off, which passes (rev-vdW-DF2 was 29% off, and misses). The 20 prefactors of desorption were 1.5 decades off, mostly too high, which only just passes, but is no better than guessing one value for all. The 16 free-energy barriers to a first reaction on metals were 26% off, mostly too low, which misses (rev-vdW-DF2 was 26% off, mostly too low, and misses). The 14 free-energy barriers to a layer's decomposition on metals were 51% off, mostly too high, which misses, and is no better than guessing one value for all (rev-vdW-DF2 was 50% off, and misses). The worst was four times too high, in a perfect layer that left its fragments no free site, and 3 more layers gave no value. The 10 chances that a precursor reacts at a collision were 4.2 decades off, too high in 8, which misses, and is no better than guessing one value for all (rev-vdW-DF2 was 4.0 decades off, too high in 8, and misses). About half of those references are our estimates from the dose that saturates a face, whereas the calculation is for its best site. The 12 chances that H₂ or CH₄ reacts at a collision with a metal were 1.6 decades off, too high in 12, which passes (rev-vdW-DF2 was 1.0 decades off, too high in 10, and passes). The 43 full layers' densities were 27% off, which misses. On metals the outcome was right for 42 of 43 molecules that react on heating, and 18 of 27 that leave whole, which misses. Another 5 of its slowest cases hadn't ended. No rate was checked for a precursor of Mo, Ru or Hf, on a native oxide, or for any precursor on a layer.", "The layer is one packing in a small periodic cell, on an ideal slab, and a missing molecule repeats in every cell. A real layer has a range of gaps, and boundaries and dirt, and can spread aside to make room. A co-reactant can also change it, as by hydrolysing a silane's remaining ligands. So these numbers don't say whether a real film grows. No barrier in a layer has been checked against a measurement.", "Forty cases on layers were searched again, from another seed and with twice the effort. In r²SCAN+rVV10, 76 bound states moved by 0.06 eV on average (5% of the binding), and three were lower by 0.2 to 0.9 eV. 126 reactions' tops moved by 0.15 eV (13% of their mean distance from the gas's level): 12 were lower by 0.2 to 1.3 eV, and 14 higher by 0.2 to 1.0. So the fastest rate at 250 °C moved over a hundredfold on 17 of 75 faces. Both searches share their potentials and their rules for sites, and can miss the same path.", "Outside the rates, energies are electronic ones, extrapolated to no smearing, with no zero-point, thermal or entropy terms and no spin–orbit coupling. They hold for this slab and coverage, and the slab's size wasn't varied for this case.", "These are calculated steps on ideal slabs, and no forecast of whether or where a film grows, even where the methods agree. A rule that we built on such steps called 22 of 50 published cases of selective deposition rightly (44%), where always saying “no selectivity” gets 25.", "The SiO₂ slab isn't in its lowest form. The values here count from the slab as it was prepared, unless they say otherwise."], "doubts": ["This is one patch of 1.5 nm² of one glass, whose sites differ from each other and from other patches'. It has strained small rings, and hollows about 5 Å deep."], "on_the_full_layer": {"the_layer_alone": {"room_above_the_roomiest_site_Å": 3.4, "gap_eV": {"r²SCAN+rVV10": 5.82, "HSE06-D3(BJ)": 6.9}, "band_edges_from_the_vacuum_eV": {"r²SCAN+rVV10": {"highest_filled": -7.48, "lowest_empty": -1.67}, "HSE06-D3(BJ)": {"highest_filled": -8.35, "lowest_empty": -1.44}}, "dipole_e_Å": -0.34}, "binding": {"value": {"quantity": "adsorption energy of the whole precursor, which is negative where it binds", "eV": {"r²SCAN+rVV10": -0.9, "HSE06-D3(BJ)": -0.88, "optB88-vdW": -1.09, "rev-vdW-DF2": -0.73, "ωB97M-V": -1.0}, "agreement": "The slab's 5 methods with dispersion agree on the sign, and span 0.36 eV, or 40% of r²SCAN+rVV10's value."}, "held_by": "bonding of its Hf to an inhibitor's O", "shortest_distances_Å": {"its Hf to an inhibitor's O": 2.51}, "height_of_its_Hf_above_the_undisturbed_layer's_highest_heavy_atom_Å": 1.5, "bader_charge_of_the_bound_molecule_e": 0.05}, "reactions": [{"sort": "exchange of its NMe₂ with the face's O–H", "equation": "O–H* + Hf(NMe₂)₄ → O–Hf(NMe₂)₃* + HNMe₂"}, {"sort": "an attack at the O that anchors the inhibitor, with a ligand going to the face's Si", "equation": "[CH₃O₃S]* + Hf(NMe₂)₄ → NMe₂* + [CH₃O₃S]Hf(NMe₂)₃"}], "rates": {"celsius": [150, 250, 350], "gas_pressure_Pa": 10, "log10_collisions_with_a_site_per_second": [4.1, 4.1, 4.0], "the_whole_molecule": {"vibrations": "estimated", "entropy_of_adsorption_J_per_mol_K_at_250_C_and_1_bar": -243, "desorption": {"log10_prefactor_per_second_at_250_C": 20.6, "arrhenius_activation_energy_eV_at_250_C": {"r²SCAN+rVV10": 0.8, "optB88-vdW": 0.99, "ωB97M-V": 0.89}, "log10_rate_constant_per_second": {"r²SCAN+rVV10": [11.0, 12.9, "at once"], "rev-vdW-DF2": ["at once", "at once", "at once"], "optB88-vdW": [8.7, 11.0, 12.5], "HSE06-D3(BJ)": [11.3, "at once", "at once"], "ωB97M-V": [9.9, 12.0, "at once"]}}, "log10_share_of_sites_taken_if_it_did_not_react": {"r²SCAN+rVV10": [-6.9, -8.8, -10.0], "rev-vdW-DF2": [-8.9, -10.4, -11.4], "optB88-vdW": [-4.6, -6.9, -8.5], "HSE06-D3(BJ)": [-7.1, -9.0, -10.2], "ωB97M-V": [-5.8, -7.9, -9.3], "spread": [4.3, 3.5, 2.9]}}, "reactions": [{"equation": "O–H* + Hf(NMe₂)₄ → O–Hf(NMe₂)₃* + HNMe₂"}, {"equation": "[CH₃O₃S]* + Hf(NMe₂)₄ → NMe₂* + [CH₃O₃S]Hf(NMe₂)₃, where the inhibitor's group is in square brackets", "vibrations": "calculated and estimated", "over_its_transition_state_from_the_bound_molecule": {"log10_prefactor_per_second_at_250_C": 11.5, "arrhenius_activation_energy_eV_at_250_C": {"r²SCAN+rVV10": 0.74, "rev-vdW-DF2": 0.91, "optB88-vdW": 0.8, "HSE06-D3(BJ)": 0.85, "ωB97M-V": 0.6}, "log10_rate_constant_per_second": {"r²SCAN+rVV10": [2.6, 4.3, 5.4], "rev-vdW-DF2": [0.6, 2.7, 4.1], "optB88-vdW": [2.0, 3.8, 5.0], "HSE06-D3(BJ)": [1.3, 3.2, 4.5], "ωB97M-V": [4.4, 5.7, 6.6], "spread": [3.8, 3.0, 2.5]}}, "log10_reverse_rate_constant_per_second": {"r²SCAN+rVV10": [-4.2, -0.9, 1.3], "rev-vdW-DF2": [-5.2, -1.7, 0.7], "optB88-vdW": [-4.9, -1.5, 0.9], "HSE06-D3(BJ)": [-5.4, -1.8, 0.5], "ωB97M-V": [-3.7, -0.5, 1.7], "spread": [1.7, 1.3, 1.2]}, "log10_chance_that_a_colliding_molecule_reacts_before_it_leaves": {"r²SCAN+rVV10": [-8.4, -8.6, -8.6], "rev-vdW-DF2": [-12.4, -11.8, -11.3], "optB88-vdW": [-6.8, -7.2, -7.5], "HSE06-D3(BJ)": [-10.0, -9.8, -9.7], "ωB97M-V": [-5.5, -6.2, -6.7], "spread": [6.9, 5.6, 4.6]}, "log10_rate_per_site_per_second_if_it_were_the_only_reaction": {"r²SCAN+rVV10": [-4.3, -4.5, -4.6], "rev-vdW-DF2": [-8.3, -7.7, -7.3], "optB88-vdW": [-2.6, -3.2, -3.5], "HSE06-D3(BJ)": [-5.9, -5.8, -5.7], "ωB97M-V": [-1.4, -2.2, -2.6], "spread": [6.9, 5.5, 4.7]}}]}}, "on_the_layer_with_one_molecule_missing": {"the_layer_alone": {"room_above_the_roomiest_site_Å": 3.4, "gap_eV": {"r²SCAN+rVV10": 5.86, "HSE06-D3(BJ)": 6.96}, "band_edges_from_the_vacuum_eV": {"r²SCAN+rVV10": {"highest_filled": -7.66, "lowest_empty": -1.81}, "HSE06-D3(BJ)": {"highest_filled": -8.55, "lowest_empty": -1.59}}, "dipole_e_Å": -0.44}, "binding": {"value": {"quantity": "adsorption energy of the whole precursor, which is negative where it binds", "eV": {"r²SCAN+rVV10": -0.84, "HSE06-D3(BJ)": -0.83, "optB88-vdW": -1.02, "rev-vdW-DF2": -0.66, "ωB97M-V": -0.93}, "agreement": "The slab's 5 methods with dispersion agree on the sign, and span 0.36 eV, or 43% of r²SCAN+rVV10's value."}, "held_by": "bonding of its Hf to an inhibitor's O", "shortest_distances_Å": {"its Hf to an inhibitor's O": 2.54}, "height_of_its_Hf_above_the_undisturbed_layer's_highest_heavy_atom_Å": 0.9, "bader_charge_of_the_bound_molecule_e": 0.04}, "reactions": [{"sort": "exchange of its NMe₂ with the face's O–H", "equation": "O–H* + Hf(NMe₂)₄ → O–Hf(NMe₂)₃* + HNMe₂", "outcome": "DFT converged a saddle. On the way in between the inhibitors, the potential found no hump that lay above both its own top of the reaction and a level 1.1 eV under the gas.", "doubts": ["Some of these results are doubtful; see the notes after them."], "values": [{"quantity": "energy of the saddle, from the layer and the gas apart", "eV": {"r²SCAN+rVV10": -0.83, "HSE06-D3(BJ)": -0.76, "optB88-vdW": -1.13, "rev-vdW-DF2": -0.6, "ωB97M-V": -0.98}, "agreement": "The slab's 5 methods with dispersion agree on the sign, and span 0.53 eV, or 64% of r²SCAN+rVV10's value."}, {"quantity": "barrier, from the bound precursor to the saddle", "eV": {"r²SCAN+rVV10": 0.01, "HSE06-D3(BJ)": 0.07, "optB88-vdW": -0.11, "rev-vdW-DF2": 0.06, "ωB97M-V": -0.06}, "agreement": "The slab's 5 methods with dispersion disagree on the sign, and span 0.18 eV."}, {"quantity": "reaction energy with all the products on the surface, from the layer and the gas apart", "eV": {"r²SCAN+rVV10": -1.11, "HSE06-D3(BJ)": -1.0, "optB88-vdW": -1.33, "rev-vdW-DF2": -0.76, "ωB97M-V": -1.31}, "agreement": "The slab's 5 methods with dispersion agree on the sign, and span 0.57 eV, or 51% of r²SCAN+rVV10's value."}, {"quantity": "reaction energy with its last product in the gas, from the layer and the gas apart", "eV": {"r²SCAN+rVV10": -0.6, "HSE06-D3(BJ)": -0.65, "optB88-vdW": -0.86, "rev-vdW-DF2": -0.45, "ωB97M-V": -0.71}, "agreement": "The slab's 5 methods with dispersion agree on the sign, and span 0.41 eV, or 68% of r²SCAN+rVV10's value."}], "states": [{"state": "the reaction's top", "energy_eV": -0.83, "lengths_Å": {"H91–N128": 1.04, "Hf126–O90": 3.09, "O90–H91": 1.7, "Hf126–N128": 2.34}, "height_of_its_Hf_above_the_undisturbed_layer's_highest_heavy_atom_Å": -0.2, "bonded_neighbours_Å": {"O90": "Si69 1.55", "H91": "N128 1.04", "Hf126": "N137 2.02, N155 2.03, N146 2.04, N128 2.34, O114 2.41", "N128": "H91 1.04, C127 1.47, C129 1.47, Hf126 2.34"}, "bader_charges_e": {"O90": -1.59, "H91": 0.48, "Hf126": 2.48, "N128": -1.19}, "gap_eV": {"r²SCAN+rVV10": 2.41, "HSE06-D3(BJ)": 3.21}, "dipole_e_Å": -0.65}, {"state": "the products on the surface", "energy_eV": -1.11, "lengths_Å": {"H91–N128": 1.02, "Hf126–O90": 2.2, "O90–H91": 2.15, "Hf126–N128": 2.46}, "height_of_its_Hf_above_the_undisturbed_layer's_highest_heavy_atom_Å": -0.6, "bonded_neighbours_Å": {"O90": "Si69 1.57, Hf126 2.20", "H91": "N128 1.02", "Hf126": "N155 2.04, N137 2.06, N146 2.07, N128 2.46, O90 2.20, O114 2.60", "N128": "H91 1.02, C129 1.47, C127 1.47, Hf126 2.46"}, "bader_charges_e": {"O90": -1.57, "H91": 0.4, "Hf126": 2.53, "N128": -1.11}, "gap_eV": {"r²SCAN+rVV10": 1.67, "HSE06-D3(BJ)": 2.44}, "dipole_e_Å": -1.23}, {"state": "the surface without what leaves", "energy_eV": -0.6, "lengths_Å": {"Hf126–O90": 2.07}, "height_of_its_Hf_above_the_undisturbed_layer's_highest_heavy_atom_Å": -1.0, "bonded_neighbours_Å": {"O90": "Si69 1.58, Hf126 2.07", "Hf126": "N137 2.01, N155 2.03, N146 2.03, O90 2.07, O114 2.66"}, "bader_charges_e": {"O90": -1.56, "Hf126": 2.48}, "gap_eV": {"r²SCAN+rVV10": 1.94, "HSE06-D3(BJ)": 2.74}, "dipole_e_Å": -1.09}], "positions_Å": {"the reaction's top": "Si69 5.98 11.27 14.49; O90 7.11 10.63 15.33; H91 8.29 10.51 16.54; O114 7.38 12.92 17.49; Hf126 6.41 10.88 18.33; C127 9.73 10.83 18.01; N128 8.49 10.20 17.51; C129 8.66 8.74 17.43; H130 9.94 10.49 19.02; H131 10.58 10.56 17.38; H132 9.62 11.91 18.02; H133 9.57 8.50 16.88; H134 7.80 8.31 16.92; H135 8.75 8.30 18.42; C136 6.66 12.46 20.96; N137 7.09 11.31 20.18; C138 7.99 10.48 20.95; H139 7.52 13.07 21.26; H140 5.99 13.09 20.38; H141 6.14 12.15 21.88; H142 8.36 9.64 20.36; H143 7.49 10.06 21.85; H144 8.86 11.04 21.30; C145 4.04 12.93 17.34; N146 4.70 11.99 18.21; C147 3.80 11.65 19.30; H148 4.70 13.27 16.54; H149 3.69 13.82 17.89; H150 3.16 12.46 16.87; H151 4.25 10.90 19.97; H152 3.57 12.53 19.91; H153 2.85 11.24 18.93; C154 4.24 8.78 17.95; N155 5.55 9.05 18.52; C156 5.94 7.98 19.41; H157 3.94 9.57 17.26; H158 4.24 7.83 17.40; H159 3.48 8.70 18.75; H160 6.90 8.20 19.89; H161 5.20 7.84 20.21; H162 6.04 7.03 18.88"}, "notes_on_the_results": {"doubts": ["Its saddle wasn't followed down to the reactants and the products."]}}, {"sort": "an attack at the O that anchors the inhibitor, with a ligand going to the face's Si", "equation": "[CH₃O₃S]* + Hf(NMe₂)₄ → NMe₂* + [CH₃O₃S]Hf(NMe₂)₃"}], "rates": {"celsius": [150, 250, 350], "gas_pressure_Pa": 10, "log10_collisions_with_a_site_per_second": [4.1, 4.1, 4.0], "the_whole_molecule": {"vibrations": "estimated", "entropy_of_adsorption_J_per_mol_K_at_250_C_and_1_bar": -242, "desorption": {"log10_rate_constant_per_second": {"r²SCAN+rVV10": [11.7, "at once", "at once"], "rev-vdW-DF2": ["at once", "at once", "at once"], "optB88-vdW": [9.5, 11.6, 13.0], "HSE06-D3(BJ)": [11.8, "at once", "at once"], "ωB97M-V": [10.7, 12.6, "at once"]}}, "log10_share_of_sites_taken_if_it_did_not_react": {"r²SCAN+rVV10": [-7.5, -9.3, -10.5], "rev-vdW-DF2": [-9.7, -11.1, -11.9], "optB88-vdW": [-5.3, -7.5, -9.0], "HSE06-D3(BJ)": [-7.6, -9.4, -10.5], "ωB97M-V": [-6.5, -8.5, -9.8], "spread": [4.4, 3.6, 2.9]}}, "reactions": [{"equation": "O–H* + Hf(NMe₂)₄ → O–Hf(NMe₂)₃* + HNMe₂", "vibrations": "calculated and estimated", "over_its_transition_state_from_the_bound_molecule": {"log10_prefactor_per_second_at_250_C": 11.1, "arrhenius_activation_energy_eV_at_250_C": {"r²SCAN+rVV10": 0.11, "rev-vdW-DF2": 0.16, "HSE06-D3(BJ)": 0.17, "ωB97M-V": 0.04}, "log10_rate_constant_per_second": {"r²SCAN+rVV10": [9.7, 10.0, 10.1], "rev-vdW-DF2": [9.2, 9.6, 9.8], "optB88-vdW": [11.2, 11.2, 11.1], "HSE06-D3(BJ)": [9.0, 9.4, 9.7], "ωB97M-V": [10.6, 10.7, 10.7], "spread": [2.2, 1.8, 1.4]}}, "log10_reverse_rate_constant_per_second": {"r²SCAN+rVV10": [10.2, 10.9, 11.4], "rev-vdW-DF2": [11.6, 12.0, 12.3], "optB88-vdW": [11.2, 11.7, 12.1], "HSE06-D3(BJ)": [10.6, 11.2, 11.7], "ωB97M-V": [9.6, 10.4, 11.0], "spread": [2.0, 1.6, 1.3]}, "desorption_of_its_by_product": "at once", "log10_chance_that_a_colliding_molecule_reacts_before_it_leaves": {"r²SCAN+rVV10": [-2.0, -3.4, -4.4], "rev-vdW-DF2": [-4.7, -5.6, -6.2], "optB88-vdW": [0.0, -0.6, -1.9], "HSE06-D3(BJ)": [-2.8, -4.1, -4.9], "ωB97M-V": [-0.4, -1.9, -3.1], "spread": [4.7, 5.0, 4.3]}, "log10_rate_per_site_per_second_if_it_were_the_only_reaction": {"r²SCAN+rVV10": [2.2, 0.7, -0.3], "rev-vdW-DF2": [-0.5, -1.5, -2.1], "optB88-vdW": [4.1, 3.5, 2.2], "HSE06-D3(BJ)": [1.4, 0.0, -0.9], "ωB97M-V": [3.8, 2.2, 1.0], "spread": [4.6, 5.0, 4.3]}}, {"equation": "[CH₃O₃S]* + Hf(NMe₂)₄ → NMe₂* + [CH₃O₃S]Hf(NMe₂)₃, where the inhibitor's group is in square brackets", "vibrations": "calculated and estimated", "over_its_transition_state_from_the_bound_molecule": {"log10_prefactor_per_second_at_250_C": 12.2, "log10_rate_constant_per_second": {"r²SCAN+rVV10": [8.6, 9.2, 9.7], "rev-vdW-DF2": [7.6, 8.5, 9.0], "optB88-vdW": [8.1, 8.9, 9.4], "HSE06-D3(BJ)": [7.5, 8.4, 9.0], "ωB97M-V": [9.3, 9.9, 10.2], "spread": [1.8, 1.5, 1.2]}}, "log10_rate_per_site_per_second_if_it_were_the_only_reaction": {"r²SCAN+rVV10": [1.0, 0.0, -0.7], "rev-vdW-DF2": [-2.2, -2.6, -2.9], "optB88-vdW": [2.8, 1.4, 0.5], "HSE06-D3(BJ)": [-0.2, -1.0, -1.6], "ωB97M-V": [2.8, 1.4, 0.4], "spread": [5.0, 4.0, 3.4]}}]}}, "run_times": ["annealing of the layer with the learned potential PET-MAD and D3(BJ), 2 runs (125 to 131 atoms): 512 to 549 s each on 16 vCPUs (AMD EPYC).", "search for the precursor's poses on the layer with the learned potential PET-MAD and D3(BJ), 2 runs (162 to 168 atoms): 1,383 to 1,446 s each on 16 vCPUs (AMD EPYC).", "search for the precursor's reaction in the layer with the learned potential PET-MAD and D3(BJ), 4 runs (162 to 168 atoms): 3,193 to 5,253 s each on 16 vCPUs (AMD EPYC).", "r²SCAN+rVV10 relaxation of a molecule in the DFT code, with the learned potential PET-MAD choosing the steps, 3 runs (36 to 37 atoms): 101 to 290 s each on 16 vCPUs (AMD EPYC).", "r²SCAN+rVV10 single point of a molecule in the DFT code, with a search for lower electronic states, 3 runs (36 to 37 atoms): 54 to 100 s each on 16 vCPUs (AMD EPYC).", "r²SCAN+rVV10 relaxation, with the learned potential PET-MAD choosing the steps, 28 runs (125 to 168 atoms): 28 to 409 s each on 16 vCPUs (AMD EPYC, Intel Xeon).", "anneals by molecular dynamics, and relaxations with a learned potential, and not DFT, 6 runs (162 to 168 atoms): 80 to 175 s each on one shared H100.", "r²SCAN+rVV10 single point, with a search for lower electronic states, 18 runs (125 to 168 atoms): 89 to 208 s each on 16 vCPUs (AMD EPYC, Intel Xeon).", "r²SCAN+rVV10 search for a saddle in the DFT code, with the learned potential PET-MAD choosing the steps, 7 runs (162 to 168 atoms): 162 to 939 s each on 16 vCPUs (AMD EPYC).", "r²SCAN+rVV10 relaxation of a molecule in the DFT code, with the learned potential PET-MAD choosing the steps (10 atoms): 20 s on 8 vCPUs (AMD EPYC).", "r²SCAN+rVV10 single point of a molecule in the DFT code, with a search for lower electronic states (10 atoms): 21 s on 8 vCPUs (AMD EPYC).", "rev-vdW-DF2 single point, with a search for lower electronic states, 4 runs (125 to 132 atoms): 49 to 83 s each on 16 vCPUs (AMD EPYC, Intel Xeon).", "optB88-vdW single point, with a search for lower electronic states, 4 runs (125 to 132 atoms): 46 to 171 s each on 16 vCPUs (AMD EPYC).", "HSE06-D3(BJ) single point, with a search for lower electronic states, 2 runs (125 to 131 atoms): 14 to 19 s each on one H200.", "ωB97M-V single point, with a search for lower electronic states, 2 runs (125 to 131 atoms): 34 to 39 s each on one H200.", "rev-vdW-DF2 single point of a molecule in the DFT code, with a search for lower electronic states, 3 runs (36 to 37 atoms): 31 to 57 s each on 16 vCPUs (AMD EPYC).", "optB88-vdW single point of a molecule in the DFT code, with a search for lower electronic states, 3 runs (36 to 37 atoms): 23 to 55 s each on 16 vCPUs (AMD EPYC).", "HSE06-D3(BJ) single point of a molecule in the DFT code, with a search for lower electronic states, 3 runs (36 to 37 atoms): 12 to 22 s each on one H200.", "ωB97M-V single point of a molecule in the DFT code, with a search for lower electronic states, 3 runs (36 to 37 atoms): 23 to 55 s each on one H200.", "rev-vdW-DF2 single point of a molecule in the DFT code, with a search for lower electronic states (10 atoms): 14 s on 8 vCPUs (AMD EPYC).", "optB88-vdW single point of a molecule in the DFT code, with a search for lower electronic states (10 atoms): 15 s on 8 vCPUs (AMD EPYC).", "HSE06-D3(BJ) single point of a molecule in the DFT code, with a search for lower electronic states (10 atoms): 18 s on 8 vCPUs (AMD EPYC).", "ωB97M-V single point of a molecule in the DFT code, with a search for lower electronic states (10 atoms): 42 s on 8 vCPUs (AMD EPYC).", "rev-vdW-DF2 single points on 7 structures in the DFT code, with a search for lower electronic states, 2 runs (162 to 168 atoms): 629 to 643 s each on 16 vCPUs (AMD EPYC).", "optB88-vdW single points on 7 structures in the DFT code, with a search for lower electronic states, 2 runs (162 to 168 atoms): 578 to 613 s each on 16 vCPUs (AMD EPYC).", "HSE06-D3(BJ) single points on 7 structures in the DFT code, with a search for lower electronic states (168 atoms): 100 s on one H200.", "ωB97M-V single points on 7 structures in the DFT code, with a search for lower electronic states, 2 runs (162 to 168 atoms): 261 to 266 s each on one H200.", "r²SCAN+rVV10 force constants by finite differences in the DFT code, 13 runs (37 to 168 atoms): 69 to 1,843 s each on 16 vCPUs (AMD EPYC, Intel Xeon).", "HSE06-D3(BJ) single points on 7 structures in the DFT code, with a search for lower electronic states (162 atoms): 133 s on one H100.", "HSE06-D3(BJ) single point, with a search for lower electronic states, 2 runs (126 to 132 atoms): 171 to 227 s each on 16 vCPUs (AMD EPYC).", "ωB97M-V single point, with a search for lower electronic states, 2 runs (126 to 132 atoms): 477 to 543 s each on 16 vCPUs (AMD EPYC)."]}